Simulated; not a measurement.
{"formula": "BiCu3O2(SeO3)2Cl", "space_group": "Pmmn", "property": "lattice thermal conductivity", "of": {"temperature_K": 300}, "method": {"name": "harmonic phonons by finite displacements in r²SCAN+rVV10", "program": "Our DFT code for the forces and phonopy 4.13 for the interpolation, with our own scripts for the force constants and sums", "known_error": "In our tests of r²SCAN, 11 of 136 crystals with a measured structure had an imaginary mode, and in 7 crystals whose lowest mode was at 20i to 73i cm⁻¹, VASP's lay within 9 cm⁻¹ of it."}, "notes": ["Wavevectors q are in the reciprocal axes of the conventional cell.", "The vibrations are calculated without spin–orbit coupling, which can shift them with such heavy atoms.", "The remaining notes are on the crystal's structure and ground state.", "Without a U, the gap in r²SCAN+rVV10 of a compound with moments on an open d shell can be several times too narrow.", "r²SCAN+rVV10 can choose the wrong magnetic order, or give one to a crystal that really has none."], "caution": "The crystal's structure or ground state is in some doubt; see the notes after the results.", "values": {"conductivity_W_per_m_K": null}, "structure": {"origin_choice": 2, "cell": {"a": 6.296, "b": 9.625, "c": 7.19}, "sites": [["Bi", "2a", 0.25, 0.25, 0.2478], ["Cu", "2a", 0.25, 0.25, 0.7928], ["Cu", "4c", 0, 0, 0], ["Se", "4e", 0.25, 0.5565, 0.6053], ["Cl", "2b", 0.25, 0.75, 0.1437], ["O", "4e", 0.25, 0.1134, 0.9901], ["O", "4e", 0.25, 0.1184, 0.5863], ["O", "8g", 0.0391, 0.5823, 0.7521]], "relaxed_in": "r²SCAN+rVV10", "starting_structure": "a measured one from the Crystallography Open Database"}, "ground_state": {"method": "r²SCAN+rVV10", "program": "our DFT code", "energy_above_hull_meV_per_atom": 0, "magnetic_order": "ferromagnetic", "kind_of_order_is_decided_in_this_method": false}, "notes_on_the_results": {"notes": ["No conductivity was calculated, since the Boltzmann equation needs every phonon to be real.", "There are imaginary modes at 2 of the 8 wavevectors that were calculated. The lowest calculated mode is 25i cm⁻¹ at q = (0, 0, 1/2). It has 40% of its kinetic energy on Cl, 33% on Cu and 24% on O, and moves the atoms mostly along a. Cl moves furthest. So the crystal would distort at 0 K, unless zero-point motion prevents it. Heat can make such a structure stable, which harmonic phonons can't show.", "The remaining notes are on the crystal's structure and ground state.", "The magnetic order is undecided, since the lowest states are too close to rank with confidence.", "The gap depends on the order: in r²SCAN+rVV10 and on the same k-points, another state, with opposed spins and no net moment, has a gap that is 0.07 eV wider."]}, "run_times": {"this_property": ["Our DFT code, r²SCAN+rVV10 single point, 122 runs (spin-polarised): from 33 s (30 atoms, 64 k-points) to 4.2 min (60 atoms, 32 k-points) on 16 vCPUs (AMD EPYC), summing to 4.9 h.", "Our DFT code, PBEsol+U single point, 2 runs (30 atoms, 24 k-points, spin-polarised): 37 to 55 s each on 4 vCPUs.", "Our DFT code, PBEsol+U search for the lowest filling of the orbitals (30 atoms, 8 k-points, spin-polarised, light settings): 2.1 min on 4 vCPUs (AMD EPYC).", "Our DFT code, PBEsol+U relaxation, 2 runs (30 atoms, spin-polarised): 17 s (90 k-points, 2 steps) and 27 s (24 k-points, 8 steps) on 16 vCPUs.", "Our DFT code, PBEsol+U single point with band energies, 3 runs (30 atoms, 90 k-points, spin-polarised): from 18 s (bands at 8 k-points) to 28 s (bands at 58 k-points) on 16 vCPUs, summing to 72 s.", "Our DFT code, PBEsol+U DFPT permittivity and Born charges with their ground state (30 atoms, 36 k-points, further k-points of its own for the field's response, spin-polarised): 1.9 min on 16 vCPUs (AMD EPYC).", "phonopy, phonon spectrum and thermal properties from given force constants (30 atoms): 7 s on 4 vCPUs (AMD EPYC).", "phonopy, phonon density of states from given force constants (30 atoms): 3 s on 4 vCPUs (AMD EPYC).", "Together these used 79 vCPU-hours."]}}